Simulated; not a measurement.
{"formula": "Sr", "space_group": "Fm-3m", "property": "relaxed structure and ground state", "method": {"name": "optB86b-vdW", "program": "VASP 6.6.1", "in_general": "The crystal is relaxed with density functional theory in VASP, a plane-wave PAW code, using optB86b-vdW, a nonlocal van der Waals functional, with spin. DFT starts from a learned potential's guess (PET-MAD or PET-OMat) where that lies near the starting structure, and from the starting structure too where the guess goes far. A few collinear magnetic orders are tried wherever a moment survives, and the relaxation keeps the starting symmetry unless such an order lowers it. All this is at 0 K, for perfectly ordered crystals, without zero-point energy, spin–orbit coupling or a Hubbard U. VASP gives the energies, forces and stresses, and our own optimiser moves the atoms and the cell, with the stress corrected for the finite cutoff."}, "structure": {"cell": {"a": 5.93}, "sites": [["Sr", "4a", 0, 0, 0]], "relaxed_in": "optB86b-vdW", "starting_structure": "a measured one from the Crystallography Open Database", "before_relaxation": {"space_group": "Fm-3m", "cell": {"a": 6.085}, "sites": [["Sr", "4a", 0, 0, 0]]}}, "values": {"volume_Å3_per_atom": 52.14, "density_g_per_cm3": 2.79, "formation_energy_eV_per_atom": 0.0, "band_gap_eV": 0.0, "magnetic_order": "none"}, "measured": ["Measured at an unlisted temperature: a = 6.085 Å (Wyckoff, Crystal Structures, volume 1, 1963; COD 9008484). The relaxed volume is 7.5% smaller."], "notes_on_the_results": {"notes": ["Relaxed Sr: space group Fm-3m, 1 atom in the primitive cell, 52.14 Å³ per atom, 2.79 g/cm³", "Neighbours: Sr has 12 Sr at 4.19 Å [cuboctahedron].", "Formation energy: 0.000 eV per atom, from fcc Sr (space group Fm-3m).", "Magnetism: no moments survive from a start with parallel spins.", "Band gap (optB86b-vdW): none, or under 0.05 eV, as the valence and conduction bands touch or nearly do. They are at most 0.03 eV apart, and the search goes no further. The density of states at the Fermi level, averaged over about 0.1 eV, is 0.83 per eV per atom."]}, "run_times": {"this_calculation": ["VASP, optB86b-vdW single point (1 atom, 5×5×5 k-mesh, spin-polarised, light settings): 9 s on 16 vCPUs (AMD EPYC).", "The learned potential PET-OMat, finite-difference Hessian to precondition DFT's relaxation, 3 runs (1 atom): 8 to 10 s each on 4 vCPUs (Intel Xeon), summing to 26 s.", "VASP, optB86b-vdW relaxation, 3 runs (1 atom): from 37 s (6×6×6 k-mesh, 4 steps) to 44 s (13×13×13 k-mesh, 3 steps) on 16 vCPUs, summing to 2.1 min.", "VASP, optB86b-vdW single point with band energies (1 atom, 1,024 k-points, bands at 85 k-points): 55 s on 16 vCPUs (AMD EPYC).", "Together these used 52 vCPU-minutes."]}}